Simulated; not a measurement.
{"formula": "NbV5Mo2", "space_group": "I4/mmm", "property": "plasma frequency and Fermi velocity", "method": {"name": "r²SCAN", "program": "The DFT code and BoltzTraP2 26.3.1", "known_error": "In our tests on 28 metals, its plasma frequencies missed the measured ones by 13% in the median and were mostly too high, most of all in the magnets Fe and FeSn, at 1.7 and 2.6 times the measured."}, "notes": ["BoltzTraP2 interpolated the bands from 405 irreducible k-points. The sums over the Fermi surface are at 300 K, without spin–orbit coupling. The plasma frequency is Drude's, unscreened. All electrons are taken to have one mean free path λ, which isn't calculated. Correlations that make electrons heavier are left out.", "These are the figures of the magnetic order that is given, and can change much with that order.", "The remaining notes are on the crystal's structure and ground state.", "r²SCAN can give a metal moments that are too large, or that the real one lacks, and can choose the wrong order."], "structure": {"cell": {"a": 6.143, "c": 6.138}, "sites": [["Nb", "2a", 0, 0, 0], ["V", "2b", 0, 0, 0.5], ["V", "8f", 0.25, 0.25, 0.25], ["Mo", "4c", 0, 0.5, 0]], "relaxed_in": "r²SCAN", "starting_structure": "a calculated one from the Alexandria database"}, "values": {"plasma_frequency_eV": 6.91, "rms_fermi_velocity_1e5_m_per_s": 5.22, "resistivity_times_mean_free_path_1e-16_ohm_m2": 5.89, "lowest_plasma_frequency_eV": 6.9, "highest_plasma_frequency_eV": 6.91, "resistivity_times_mean_free_path_along_best_axis_1e-16_ohm_m2": 5.89, "resistivity_times_mean_free_path_along_worst_axis_1e-16_ohm_m2": 5.89, "spin_polarisation_of_current_percent": 4}, "ground_state": {"method": "r²SCAN", "program": "dft", "energy_above_hull_meV_per_atom": 63, "magnetic_order": "ferromagnetic"}, "notes_on_the_results": {"notes": ["The plasma frequency is 6.91 eV in the ab plane and 6.90 along c, with a root mean square of 6.91.", "The mean plasma frequency is 4.99 eV for the majority spin and 4.78 eV for the minority spin, which add in squares. In these sums the two spins have 0.33 and 0.64 states per eV and atom, with root-mean-square velocities of 6.50 and 4.43 × 10⁵ m/s. With one relaxation time, the current's spin polarisation is 4%, in favour of the majority spin."]}, "run_times": {"this_property": ["r²SCAN single point with band energies, 5 runs (8 atoms, 768 k-points, spin-polarised): from 14 s (bands at 75 k-points) to 23 s (bands at 320 k-points) on 16 vCPUs (AMD EPYC), summing to 99 s.", "BoltzTraP2, band interpolation and Boltzmann transport, 3 runs (8 atoms, 20 bands): from 27 s (405 irreducible k-points) to 37 s (180 irreducible k-points) on 4 vCPUs (Intel Xeon), summing to 96 s.", "Together these used 33 vCPU-minutes."]}}